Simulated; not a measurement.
{"formula": "CsRbZn2Sb2", "space_group": "P-3m1", "property": "Mössbauer parameters", "of": {"nucleus": "121Sb"}, "method": {"name": "r²SCAN+rVV10", "program": "dft", "known_error": "In our tests its isomer shifts missed 16 measured ones by 0.5 mm/s on average, and its quadrupole couplings missed 83 measured ones of various elements, three of them Sb's, by 10% in the median."}, "notes": ["The parameters are for atoms at rest. Velocities are for the γ ray of 37.13 keV. The coupling is eQVzz, for the ground level's tabulated quadrupole moment Q of −543 mb (Stone, IAEA, INDC(NDS)-0833, 2021).", "The isomer shift is against InSb, from the density at the nucleus by a straight line that is fitted to the measured shifts of 16 sites. In our tests that line put InSb itself at +0.47 mm/s, and not at zero. How well it ranks similar crystals hasn't been tested.", "Spin–orbit coupling is left out, which can move the gradients at and beside Sb. In our tests it moved some heavy elements' by next to nothing, and Bi's in Bi₂Se₃ by over half.", "The remaining notes are on the crystal's structure and ground state.", "Without spin–orbit coupling, a narrow gap in r²SCAN+rVV10 of a compound of Sb, Te, Hg or Tl can be too wide as well as too narrow.", "With spin–orbit coupling a gap in r²SCAN+rVV10 is usually too narrow, so it needn't be nearer the real one than the gap without."], "structure": {"cell": {"a": 4.535, "c": 11.541}, "sites": [["Cs", "1a", 0, 0, 0], ["Rb", "1b", 0, 0, 0.5], ["Zn", "2d", "1/3", "2/3", 0.2607], ["Sb", "2d", "1/3", "2/3", 0.7407]], "relaxed_in": "r²SCAN+rVV10", "starting_structure": "a calculated one from the Alexandria database"}, "values": {"sites": {"Sb": {"isomer_shift_mm_per_s": 1.23, "quadrupole_coupling_mm_per_s": 5.31, "Vzz_1e21_V_per_m2": -12.1, "asymmetry": 0, "Vzz_axis": "along c"}}}, "ground_state": {"method": "r²SCAN+rVV10", "program": "dft", "energy_above_hull_meV_per_atom": 0, "magnetic_order": "none"}, "notes_on_the_results": {"notes": ["By Löwdin's projections, Sb's valence shell holds 1.73 s and 4.46 p electrons, of which the p orbital along the axis of Vzz holds 1.59 electrons, and the two across it 1.43 each on average. These counts move charge from anions to cations, so they compare only between sites with like neighbours, and to about 0.03 electron. In our tests an imbalance of under 0.2 electron followed the gradient poorly. In a few test crystals an s electron was worth about −19 mm/s of shift, and a p electron +1."]}, "run_times": {"this_property": ["r²SCAN+rVV10 single point with electric field gradients (6 atoms, 243 k-points): 20 s on 4 vCPUs (Intel Xeon).", "r²SCAN+rVV10 single point (6 atoms, 243 k-points): 22 s on 4 vCPUs (Intel Xeon).", "Together these used 2.8 vCPU-minutes."]}}